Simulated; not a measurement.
{"formula": "Ba2GeS5", "space_group": "Cm", "property": "Bader charges", "method": {"name": "r²SCAN+rVV10, with Bader's analysis of the density", "program": "our DFT code", "known_error": "In our tests on over 100 crystals, our DFT code's and VASP's mean charges of an element differed by 0.01 e in the median, and by about 0.3 e at most, in perchlorates, where our DFT code's match a calculation with all the electrons."}, "notes": ["Sites are numbered by element in the order of the structure's list, and are given only where an element's atoms differ by 0.05 e or more.", "A Bader charge is not an oxidation state: in a salt it's usually smaller, and in an alloy it also counts how the atoms share the space.", "Our own script averages the atoms' charges, and gives any maximum of the density on a bond between two like atoms of a non-metal or metalloid to those atoms.", "The remaining notes are on the crystal's structure and ground state.", "The gap in r²SCAN+rVV10 is typically 20 to 30% too narrow, by our tests."], "values": {"mean_charges_e": {"Ba": 1.52, "Ge": 1.32, "S": -0.87}, "charges_of_unlike_sites_e": {"S1": -1.07, "S2": -0.67, "S3": -0.52, "S4": -1.05}, "mean_basin_volumes_Å3": {"Ba": 27.1, "Ge": 13.1, "S": 29.6}}, "structure": {"cell": {"a": 8.3, "b": 10.153, "c": 6.485, "beta": 127.5}, "sites": [["Ba", "4b", 0, 0.2395, 0], ["Ge", "2a", 0.4899, 0, 0.365], ["S", "2a", 0.2433, 0, 0.9458], ["S", "2a", 0.751, 0, 0.079], ["S", "2a", 0.7989, 0, 0.4328], ["S", "4b", 0.4846, 0.1945, 0.5062]], "relaxed_in": "r²SCAN+rVV10", "starting_structure": "a calculated one from the Alexandria database"}, "ground_state": {"method": "r²SCAN+rVV10", "program": "our DFT code", "energy_above_hull_meV_per_atom": 88, "magnetic_order": "none"}, "run_times": {"this_property": ["Our DFT code, r²SCAN+rVV10 single point with Bader charges (8 atoms, 192 k-points): 36 s on 4 vCPUs (AMD EPYC)."]}}